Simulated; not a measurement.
{"formula": "Fe3Cr2V(PO4)6", "space_group": "P1", "property": "relaxed structure and formation energy", "method": {"name": "r²SCAN+U (U = 2.5 eV on Fe, 1 eV on Cr and 1 eV on V)", "program": "dft", "known_error": "On oxides and halides with a U in our tests, it missed measured formation enthalpies by 0.03 eV per atom and volumes by 1% on average. Its competing phases and elements may have used any of our builds. Put on one zero, their energies agreed within 0.13 meV per atom in nine of ten, but about one magnetic run in fifty ended in another state."}, "notes": ["A learned potential took the relaxation's first steps, and DFT finished it. No distortion of lower symmetry was looked for, except any that an order of spins or orbitals brings, so the crystal may be unstable against one.", "The hull is built from a list of measured and predicted phases of these elements, in the same method. Most of those were relaxed by a learned potential and then loosely by DFT, which in a few left the potential's cell as it was.", "The energies of the metals with a U, and of O₂, F₂ and Cl₂, each have a shift that is fitted to measured formation enthalpies.", "A label such as Fe1 counts that element's sites, in the structure's order.", "The formation energy is relative to Fe's fitted energy, Cr's fitted energy, V's fitted energy, black P (measured enthalpies usually start from red P or else from white P, which lies higher) and O₂'s fitted energy.", "In our tests on oxides, the gap in r²SCAN with a U missed measured ones by 0.5 eV on average, and was about as often too wide as too narrow.", "r²SCAN+U can choose the wrong magnetic order, or give one to a crystal that really has none.", "With a U, an order of the d orbitals can distort a crystal far more than it really does."], "caution": "Some of these results are doubtful; see the notes after them.", "values": {"formation_energy_eV_per_atom": -2.304, "energy_above_hull_meV_per_atom": 46, "band_gap_eV": 1.1, "gap_is_direct": false, "least_direct_gap_eV": 1.12, "density_g_per_cm3": 3.51, "volume_Å3_per_atom": 11.73, "magnetic_order": "ferrimagnetic", "kind_of_order_is_decided_in_this_method": true, "net_moment_μB_per_formula_unit": 3.0, "dimensions_of_bonding": 3, "is_polar": true, "nearest_neighbours_Å": {"P–O": 1.5, "Fe–O": 1.9, "V–O": 1.92, "Cr–O": 2.03}, "neighbours": {"Fe1, Fe2 and Fe3": "6 O at 1.90 to 2.11 Å [FeO₆ octahedron, uneven bonds, angles 74 to 103°]", "Cr1 and Cr2": "6 O at 2.03 to 2.07 Å [CrO₆ octahedron, angles 76 to 104°]", "V": "6 O at 1.92 to 2.06 Å [VO₆ octahedron, angles 77 to 99°]", "P1, P2, P3, P4, P5 and P6": "4 O at 1.50 to 1.57 Å", "O1, O4, O5, O8, O9, O13, O17, O20 and O24": "1 P at 1.51 Å and 1 Fe at 1.90 to 1.91 Å (P–O–Fe 148 to 151°)", "O2, O3, O6, O7, O10, O11, O14, O18 and O22": "1 P at 1.56 to 1.57 Å, 1 Cr at 2.03 to 2.05 Å and 1 Fe at 2.09 to 2.11 Å", "O12, O16 and O21": "1 P at 1.50 to 1.51 Å and 1 V at 1.92 to 1.96 Å (P–O–V 152 to 153°)", "O15, O19 and O23": "1 P at 1.56 to 1.57 Å, 1 Cr at 2.04 to 2.07 Å and 1 V at 2.03 to 2.06 Å"}, "shortest_distances_of_other_pairs_Å": {"Cr–V": 2.85, "Fe–Cr": 2.91}, "lowest_mixture_of_other_formulas": [{"formula": "FePO4", "space_group": "P-1", "share_of_atoms": 0.5, "formation_energy_eV_per_atom": -2.197, "structure_is_from": "the Materials Project"}, {"formula": "CrPO4", "space_group": "Imma", "share_of_atoms": 0.333, "formation_energy_eV_per_atom": -2.47, "structure_is_from": "the Materials Project"}, {"formula": "VPO4", "space_group": "Cmcm", "share_of_atoms": 0.167, "formation_energy_eV_per_atom": -2.574, "structure_is_from": "the Materials Project"}], "energy_above_that_mixture_meV_per_atom": 46}, "structure": {"cell": {"a": 8.287, "b": 8.296, "c": 8.31, "alpha": 61.94, "beta": 62.08, "gamma": 62.04}, "sites": [["Fe", "1a", 0, 0, 0], ["Fe", "1a", 0.2074, 0.2087, 0.2071], ["Fe", "1a", 0.5009, 0.5008, 0.4999], ["Cr", "1a", 0.3533, 0.3544, 0.3531], ["Cr", "1a", 0.8538, 0.8542, 0.8552], ["V", "1a", 0.7093, 0.7133, 0.7129], ["P", "1a", 0.1046, 0.402, 0.8027], ["P", "1a", 0.3046, 0.9029, 0.6038], ["P", "1a", 0.4023, 0.805, 0.1058], ["P", "1a", 0.604, 0.3058, 0.9025], ["P", "1a", 0.8036, 0.105, 0.4015], ["P", "1a", 0.9026, 0.6041, 0.3048], ["O", "1a", 0.0279, 0.2484, 0.846], ["O", "1a", 0.1003, 0.917, 0.7577], ["O", "1a", 0.108, 0.4501, 0.2891], ["O", "1a", 0.1789, 0.3578, 0.9585], ["O", "1a", 0.2481, 0.85, 0.0288], ["O", "1a", 0.2578, 0.4169, 0.5991], ["O", "1a", 0.2919, 0.1072, 0.45], ["O", "1a", 0.3467, 0.748, 0.5296], ["O", "1a", 0.3592, 0.9596, 0.1808], ["O", "1a", 0.4159, 0.6004, 0.2584], ["O", "1a", 0.4502, 0.2913, 0.1068], ["O", "1a", 0.4598, 0.8575, 0.6802], ["O", "1a", 0.5288, 0.3484, 0.7479], ["O", "1a", 0.5995, 0.2582, 0.4164], ["O", "1a", 0.6072, 0.7916, 0.9527], ["O", "1a", 0.6771, 0.4624, 0.8593], ["O", "1a", 0.7485, 0.5289, 0.3447], ["O", "1a", 0.7579, 0.101, 0.9165], ["O", "1a", 0.7892, 0.9502, 0.6066], ["O", "1a", 0.8476, 0.0298, 0.2471], ["O", "1a", 0.8577, 0.6776, 0.4598], ["O", "1a", 0.9174, 0.7582, 0.0994], ["O", "1a", 0.9501, 0.6069, 0.7901], ["O", "1a", 0.9595, 0.1779, 0.3603]], "relaxed_in": "r²SCAN+U (U = 2.5 eV on Fe, 1 eV on Cr and 1 eV on V)", "before_relaxation": {"source": "a calculated one from the Materials Project", "space_group": "R3", "cell": {"a": 8.73, "c": 20.529}, "sites": [["Fe", "3a", 0, 0, 0], ["Fe", "3a", 0, 0, 0.2083], ["Fe", "3a", 0, 0, 0.5008], ["Cr", "3a", 0, 0, 0.3547], ["Cr", "3a", 0, 0, 0.8544], ["V", "3a", 0, 0, 0.7106], ["P", "9b", 0.001, 0.2982, 0.1037], ["P", "9b", 0.0365, 0.6673, 0.2711], ["O", "9b", 0.0085, 0.177, 0.7807], ["O", "9b", 0.0092, 0.205, 0.1656], ["O", "9b", 0.012, 0.81, 0.6659], ["O", "9b", 0.0125, 0.8332, 0.283], ["O", "9b", 0.1398, 0.4604, 0.7088], ["O", "9b", 0.1417, 0.682, 0.2097], ["O", "9b", 0.1651, 0.678, 0.5938], ["O", "9b", 0.1658, 0.4891, 0.0933]]}}, "notes_on_the_results": {"notes": ["The crystal's structure is within 0.1 Å of space group R3.", "The crystal's relaxation began in space group R3 with 36 atoms in the primitive cell, and didn't keep that symmetry.", "Through its 6 O, each Fe shares a face with 1 Cr, and corners with 6 P. Through its 6 O, Cr1 shares faces with 2 Fe, and corners with 6 P. Through its 6 O, Cr2 shares faces with 1 Fe and 1 V, and corners with 6 P. Through its 6 O, V shares a face with 1 Cr, and corners with 6 P. Through its 4 O, each P shares corners with 3 Fe, 2 Cr and 1 V.", "The FePO₄ in the mixture lies 17 meV per atom below a measured form, which is in space group P3_121 (COD 1518115).", "No other structure of this formula was found to lie lower.", "Occupations of the d shells' natural orbitals, out of 1 for each spin, with U = 1 eV on Cr and 2.5 eV on Fe and 1 eV on V: Fe1, majority 1.00, 0.99 × 4 and minority 0.22, 0.21, 0.11 × 2, 0.08; Fe2, majority 1.00, 0.99 × 4 and minority 0.22, 0.21, 0.11 × 2, 0.08; Fe3, majority 1.00, 0.99 × 4 and minority 0.21 × 2, 0.12, 0.11, 0.09; Cr1, majority 0.98, 0.97 × 2, 0.28 × 2 and minority 0.21 × 2, 0.08 × 2, 0.06. Other sites are left out.", "The electrons with a U may settle in several states, and this is the lowest that a search found in this cell. The orbitals with a U have less symmetry than the starting structure, and the atoms were free to follow.", "The band gap runs from the top of the valence bands at the zone-boundary point k = (0.5, 0.5, 0) in the minority spin to the bottom of the conduction bands at the zone-boundary point k = (0, 0.5, 0.5) in the other. The least direct gap within one spin lies at the zone-boundary point k = (0.5, 0, 0.5). Here k is in the reciprocal axes of the conventional cell."]}, "run_times": {"relaxation_and_ground_state": ["The learned potential PET-OMat, first guess at the structure, which DFT may not use (36 atoms): 11 s on 4 vCPUs (Intel Xeon).", "r²SCAN+U single point, 3 runs (36 atoms, 3×3×3 k-mesh, spin-polarised): 36 s to 2.0 min each on 16 vCPUs (AMD EPYC), summing to 4.4 min.", "r²SCAN+U search for the lowest filling of the orbitals, 3 runs (36 atoms, spin-polarised, light settings): from 51 s (8 k-points) to 27 min (9 k-points) on 4 vCPUs (AMD EPYC), summing to 41 min.", "r²SCAN+U single point, 62 runs: from 16 s (36 atoms, 3×3×3 k-mesh, spin-polarised, light settings) to 73 s (36 atoms, 3×3×3 k-mesh, spin-polarised) on 16 vCPUs (AMD EPYC), summing to 33 min.", "r²SCAN+U relaxation, 10 runs: from 1.9 min (36 atoms, 3×3×3 k-mesh, spin-polarised, 8 steps) to 4.6 min (36 atoms, 120 k-points, 7 steps) on 16 vCPUs (AMD EPYC), summing to 29 min.", "r²SCAN+U single point with band energies, 3 runs (36 atoms, 5×5×5 k-mesh, spin-polarised): from 2.0 min (bands at 15 k-points) to 4.0 min (bands at 119 k-points) on 16 vCPUs, summing to 8.5 min.", "Together these used 23 vCPU-hours."]}}